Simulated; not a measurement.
{"formula": "C32H22F2N6NiS4", "space_group": "P-1", "property": "relaxed structure and formation energy", "method": {"name": "r²SCAN+rVV10", "program": "dft", "known_error": "On molecular and organic crystals with hydrogen in our tests, none with a Hubbard U, it put 14 formation energies 0.1 eV per atom below their measured enthalpies, and made volumes 5% too small, on average. Its competing phases and elements may have used any of our builds. Put on one zero, their energies agreed within 0.13 meV per atom in nine of ten, but about one magnetic run in fifty ended in another state."}, "notes": ["The hull is built from a list of measured and predicted phases of these elements, in the same method. Most of those were relaxed by a learned potential and then loosely by DFT, which in a few left the potential's cell as it was.", "In our tests the cohesive energies of 22 transition metals missed by 0.4 eV per atom on average, and a compound carries its elements' errors in proportion.", "The formation energy leaves out zero-point energy, which matters with so much hydrogen.", "The cohesive energy is relative to free atoms, and not to free molecules.", "An organic compound can lie far above the hull and still keep, since its bonds change only over high barriers.", "The groups are judged by their atoms' distances, and leave out bonds to metals.", "A label such as C1 counts that element's sites, in the structure's order.", "Our list of phases has no other structure of this formula, so none was compared."], "caution": "Some of these results are doubtful; see the notes after them.", "values": {"formation_energy_eV_per_atom": 0.008, "energy_above_hull_meV_per_atom": 310, "cohesive_energy_eV_per_atom": 5.15, "band_gap_eV": 1.4, "gap_is_direct": false, "least_direct_gap_eV": 1.42, "density_g_per_cm3": 1.63, "volume_Å3_per_atom": 10.86, "magnetic_order": "none", "covalent_groups_of_non_metals_per_formula_unit": {"C12H11FN": 2, "C4N2S2": 2}, "dimensions_of_bonding": 0, "is_polar": false, "nearest_neighbours_Å": {"C–H": 1.08, "C–N": 1.16, "C–F": 1.35, "C–C": 1.38, "C–S": 1.71, "Ni–S": 2.19}, "neighbours": {"Ni": "4 S (2 at 2.19 and 2 at 2.20 Å) [NiS₄ square, angles 79 to 101°]", "C1, C2, C3, C4, C8, C10 and C14": "1 H at 1.08 to 1.09 Å and 2 C at 1.38 to 1.40 Å (C–C–C 118 to 121°)", "C5": "1 F at 1.35 Å and 2 C at 1.38 Å", "C6 and C9": "3 C at 1.39 to 1.50 Å", "C7": "1 C at 1.40 Å and 2 S at 1.71 Å", "C11 and C15": "1 H at 1.08 Å, 1 N at 1.34 to 1.35 Å and 1 C at 1.38 Å (N–C–C 120 to 121°)", "C12 and C13": "1 N at 1.16 Å and 1 C at 1.41 Å (N–C–C 178 to 179°)", "C16": "2 H at 1.09 Å (110° apart), 1 N at 1.49 Å and 1 C at 1.50 Å (N–C–C 109°)", "N1 and N3": "1 C at 1.16 Å", "N2": "3 C (1 at 1.34, 1 at 1.35 and 1 at 1.49 Å)", "H1, H2, H3, H4, H5, H6, H7, H8, H9, H10 and H11": "1 C at 1.08 to 1.09 Å", "S1 and S2": "1 C at 1.71 Å and 1 Ni at 2.19 to 2.20 Å (C–S–Ni 86°)", "F": "1 C at 1.35 Å"}, "lowest_mixture_of_other_formulas": [{"formula": "C", "share_of_atoms": 0.473}, {"formula": "(NH4)2S", "space_group": "Fm-3m", "share_of_atoms": 0.26, "formation_energy_eV_per_atom": -0.377, "structure_is_from": "OQMD"}, {"formula": "NH4F", "space_group": "P-43m", "share_of_atoms": 0.179, "formation_energy_eV_per_atom": -0.962, "structure_is_from": "our own calculations"}, {"formula": "NiS2", "space_group": "Pa-3", "share_of_atoms": 0.045, "formation_energy_eV_per_atom": -0.46, "structure_is_from": "the Materials Project"}, {"formula": "C3H6N6", "space_group": "P2_1/c", "share_of_atoms": 0.025, "formation_energy_eV_per_atom": -0.23}, {"formula": "(NH4)2S5", "space_group": "P2_1/c", "share_of_atoms": 0.019, "formation_energy_eV_per_atom": -0.3, "structure_is_from": "the Materials Project"}], "energy_above_that_mixture_meV_per_atom": 310}, "structure": {"cell": {"a": 6.839, "b": 8.848, "c": 13.006, "alpha": 72.15, "beta": 76.33, "gamma": 84.18}, "sites": [["Ni", "1a", 0, 0, 0], ["C", "2i", 0.0133, 0.7332, 0.4405], ["C", "2i", 0.0363, 0.4268, 0.7053], ["C", "2i", 0.1462, 0.6411, 0.2807], ["C", "2i", 0.1697, 0.335, 0.5438], ["C", "2i", 0.1894, 0.4147, 0.6171], ["C", "2i", 0.1723, 0.7211, 0.3532], ["C", "2i", 0.1875, 0.8283, 0.8654], ["C", "2i", 0.2288, 0.2356, 0.2696], ["C", "2i", 0.2655, 0.7364, 0.7933], ["C", "2i", 0.2594, 0.2823, 0.1548], ["C", "2i", 0.2699, 0.0805, 0.3253], ["C", "2i", 0.2857, 0.8057, 0.6787], ["C", "2i", 0.3299, 0.577, 0.8321], ["C", "2i", 0.33, 0.1707, 0.0983], ["C", "2i", 0.3669, 0.0163, 0.1577], ["C", "2i", 0.3652, 0.8048, 0.3308], ["N", "2i", 0.2978, 0.8663, 0.5846], ["N", "2i", 0.3385, 0.9746, 0.2686], ["N", "2i", 0.3863, 0.4459, 0.8622], ["H", "2i", 0.0347, 0.7954, 0.4969], ["H", "2i", 0.0611, 0.4863, 0.7622], ["H", "2i", 0.1753, 0.3192, 0.3164], ["H", "2i", 0.2305, 0.4044, 0.109], ["H", "2i", 0.2695, 0.6316, 0.2127], ["H", "2i", 0.2956, 0.3281, 0.4766], ["H", "2i", 0.255, 0.0358, 0.4141], ["H", "2i", 0.354, 0.2043, 0.0092], ["H", "2i", 0.4079, 0.8034, 0.4067], ["H", "2i", 0.4185, 0.922, 0.12], ["H", "2i", 0.488, 0.755, 0.2795], ["S", "2i", 0.1275, 0.0272, 0.8243], ["S", "2i", 0.1294, 0.7601, 0.0067], ["F", "2i", 0.365, 0.4838, 0.602]], "relaxed_in": "r²SCAN+rVV10", "before_relaxation": {"source": "a measured one from the Crystallography Open Database", "space_group": "P-1", "cell": {"a": 7.085, "b": 9.048, "c": 13.182, "alpha": 71.68, "beta": 74.93, "gamma": 82.11}, "sites": [["Ni", "1a", 0, 0, 0], ["C", "2i", 0.0174, 0.7379, 0.4353], ["C", "2i", 0.0245, 0.4232, 0.7033], ["C", "2i", 0.1503, 0.6419, 0.2804], ["C", "2i", 0.1575, 0.3275, 0.5472], ["C", "2i", 0.173, 0.4073, 0.6169], ["C", "2i", 0.1731, 0.7231, 0.3493], ["C", "2i", 0.1872, 0.8298, 0.8646], ["C", "2i", 0.2468, 0.2291, 0.2634], ["C", "2i", 0.2594, 0.7402, 0.794], ["C", "2i", 0.2701, 0.2737, 0.152], ["C", "2i", 0.281, 0.0763, 0.3189], ["C", "2i", 0.2812, 0.8081, 0.6791], ["C", "2i", 0.3192, 0.5798, 0.8325], ["C", "2i", 0.326, 0.1639, 0.0972], ["C", "2i", 0.3573, 0.0107, 0.1557], ["C", "2i", 0.3599, 0.802, 0.3266], ["N", "2i", 0.2952, 0.8649, 0.5871], ["N", "2i", 0.3354, 0.9697, 0.2644], ["N", "2i", 0.3721, 0.4515, 0.8619], ["H", "2i", 0.031, 0.7926, 0.4818], ["H", "2i", 0.0406, 0.4766, 0.75], ["H", "2i", 0.2076, 0.3029, 0.3017], ["H", "2i", 0.2482, 0.3777, 0.114], ["H", "2i", 0.2537, 0.6311, 0.2225], ["H", "2i", 0.2619, 0.3176, 0.4896], ["H", "2i", 0.2663, 0.0465, 0.3947], ["H", "2i", 0.3426, 0.192, 0.0214], ["H", "2i", 0.3924, 0.7936, 0.3954], ["H", "2i", 0.3941, 0.9349, 0.1191], ["H", "2i", 0.4663, 0.751, 0.2843], ["S", "2i", 0.1286, 0.0272, 0.8242], ["S", "2i", 0.1333, 0.7624, 0.0054], ["F", "2i", 0.3435, 0.4737, 0.5996]]}}, "measured": ["Measured at 291 K: a = 7.085 Å, b = 9.048 Å, c = 13.182 Å, α = 71.68°, β = 74.93° and γ = 82.11° (Acta Crystallographica E, 2007; COD 2216368). The relaxed volume is 5.9% smaller. In the measured cell, the relaxed fractional coordinates put every atom but H within 0.21 Å of its measured place, and every H within 0.32 Å. A measured place of H is often rough, above all where it was found with X-rays, which hardly see H and put it too near the atom that it is bonded to."], "notes_on_the_results": {"notes": ["DFT reaches this structure both by itself and after a learned potential has taken the relaxation's first steps. No distortion of lower symmetry was looked for, except any that an order of spins or orbitals brings, so the crystal may be unstable against one.", "Its volume ends 6% smaller than in the measured structure from which it began. The calculation leaves out thermal and zero-point expansion.", "The strongest bonds, judged by their lengths, form separate C₁₂H₁₁NF and NiC₈N₄S₄ groups, and the shortest contact between those is N–H at 2.33 Å. Between atoms other than H it is F–F at 2.80 Å.", "The formation energy is relative to ferromagnetic fcc Ni, graphite, N₂ molecules, H₂ molecules, orthorhombic S₈ and F₂ molecules.", "The NH₄F in the mixture lies 11 meV per atom below a measured form, which is in space group P6_3mc (COD 2107259).", "No moments survive from a start with parallel spins.", "Other spin states of Ni were relaxed from the one that is given, of a net 0 μB per Ni, with any net moment held. They kept its symmetry, so another distortion could lower them. The state of 2 μB lies 795 meV per Ni higher.", "The band gap is indirect, from the zone-boundary point k = (0.5, 0.5, 0.5) to the zone-boundary point k = (0, 0, 0.5). The least direct gap lies at the zone-boundary point k = (0, 0, 0.5). Here k is in the reciprocal axes of the conventional cell.", "In our tests on crystals of molecules, so narrow a gap in r²SCAN+rVV10 was typically 40 to 50% narrower than HSE06's."]}, "run_times": {"relaxation_and_ground_state": ["The learned potential PET-OMat, first guess at the structure, which DFT may not use (67 atoms): 34 s on 4 vCPUs (Intel Xeon).", "r²SCAN+rVV10 single point, 3 runs (67 atoms, spin-polarised): from 22 s (12 k-points) to 2.1 min (72 k-points) on 16 vCPUs (Intel Xeon), summing to 2.9 min.", "r²SCAN+rVV10 relaxation, 7 runs (67 atoms): from 12 s (18 k-points, 2 steps) to 1.9 min (18 k-points, spin-polarised, 13 steps) on 16 vCPUs, summing to 8.1 min.", "r²SCAN+rVV10 single point with band energies, 2 runs (67 atoms, 18 k-points): 25 s (bands at 46 k-points) and 53 s (bands at 87 k-points) on 16 vCPUs.", "Together these used 3.3 vCPU-hours."]}}